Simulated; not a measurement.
{"formula": "Co3V2O8", "space_group": "Cmc2_1", "property": "Raman spectrum", "method": {"name": "harmonic modes at Γ, from force constants by displacements in r²SCAN+U", "program": "The DFT code, with our own scripts for the modes and their symmetries", "known_error": "In our tests on 11 magnets with a gap, ten of them with a U, half of 62 measured Raman lines were met within 1.2%, and nine in ten within 3.8%."}, "notes": ["Only a few kinds of bond are examined in naming a mode's motion, so it may also stretch others.", "Scattering by magnons is left out.", "The remaining notes are on the crystal's structure and ground state.", "The crystal's structure is within 0.1 Å of space group Cmce.", "In our tests on oxides, the gap in r²SCAN with a U missed measured ones by 0.5 eV on average, and was about as often too wide as too narrow.", "r²SCAN+U can choose the wrong magnetic order, or give one to a crystal that really has none.", "With a U, an order of the d orbitals can distort a crystal far more than it really does."], "structure": {"cell": {"a": 6.023, "b": 11.518, "c": 8.294}, "sites": [["Co", "4a", 0, 0.2482, 0], ["Co", "8b", 0.2496, 0.3834, 0.2484], ["V", "4a", 0, 0.1273, 0.3815], ["V", "4a", 0, 0.3725, 0.6189], ["O", "4a", 0, 0.0003, 0.7745], ["O", "4a", 0, 0.2484, 0.247], ["O", "4a", 0, 0.2502, 0.7521], ["O", "4a", 0, 0.4983, 0.7294], ["O", "8b", 0.23, 0.3687, 0.4995], ["O", "8b", 0.2305, 0.1333, 0.5004]], "relaxed_in": "r²SCAN+U (U = 2.3 eV on Co and 1 eV on V)", "starting_structure": "a measured one from the Crystallography Open Database"}, "values": {"lines_allowed_by_symmetry": 75, "strongest_line_cm-1": null, "strongest_line_percent_of_area": null, "strongest_line_efficiency_1e-9_per_cm_per_sr": null, "total_efficiency_1e-9_per_cm_per_sr": null, "lines": [{"frequency_cm-1": 115, "symmetry": "A1", "kinetic_energy_and_motion": "Co 57%, V 23%, O 21%"}, {"frequency_cm-1": 124, "symmetry": "A1", "kinetic_energy_and_motion": "Co 82%"}, {"frequency_cm-1": 129, "symmetry": "A2", "kinetic_energy_and_motion": "Co 71%, O 24%"}, {"frequency_cm-1": 134, "symmetry": "B1", "kinetic_energy_and_motion": "Co 79%"}, {"frequency_cm-1": 138, "symmetry": "A2", "kinetic_energy_and_motion": "Co 57%, V 24%, O 18%"}, {"frequency_cm-1": 146, "symmetry": "A2", "kinetic_energy_and_motion": "Co 77%"}, {"frequency_cm-1": 148, "symmetry": "B2", "kinetic_energy_and_motion": "Co 85%"}, {"frequency_cm-1": 151, "symmetry": "B1", "kinetic_energy_and_motion": "Co 64%, O 21%"}, {"frequency_cm-1": 153, "symmetry": "A2", "kinetic_energy_and_motion": "V 45%, O 44%; shifts VO₄ groups"}, {"frequency_cm-1": 169, "symmetry": "A2", "kinetic_energy_and_motion": "Co 81%, O 18%"}, {"frequency_cm-1": 171, "symmetry": "A1", "kinetic_energy_and_motion": "V 36%, Co 34%, O 30%; shifts VO₄ groups"}, {"frequency_cm-1": 175, "symmetry": "B1", "kinetic_energy_and_motion": "O 46%, Co 30%, V 25%"}, {"frequency_cm-1": 176, "symmetry": "B2", "kinetic_energy_and_motion": "Co 66%, V 19%, O 15%"}, {"frequency_cm-1": 190, "symmetry": "B2", "kinetic_energy_and_motion": "V 36%, Co 34%, O 30%; shifts VO₄ groups"}, {"frequency_cm-1": 193, "symmetry": "B1", "kinetic_energy_and_motion": "Co 75%"}, {"frequency_cm-1": 198, "symmetry": "B2", "kinetic_energy_and_motion": "V 39%, Co 37%, O 24%; shifts VO₄ groups"}, {"frequency_cm-1": 199, "symmetry": "A1", "kinetic_energy_and_motion": "O 48%, V 47%; shifts VO₄ groups"}, {"frequency_cm-1": 206, "symmetry": "A1", "kinetic_energy_and_motion": "Co 62%, O 33%"}, {"frequency_cm-1": 217, "symmetry": "B2", "kinetic_energy_and_motion": "Co 45%, O 32%, V 23%"}, {"frequency_cm-1": 224, "symmetry": "B2", "kinetic_energy_and_motion": "O 76%"}, {"frequency_cm-1": 236, "symmetry": "A2", "kinetic_energy_and_motion": "Co 45%, O 40%, V 16%"}, {"frequency_cm-1": 238, "symmetry": "B1", "kinetic_energy_and_motion": "Co 60%, O 30%"}, {"frequency_cm-1": 245, "symmetry": "A1", "kinetic_energy_and_motion": "Co 56%, O 26%, V 19%"}, {"frequency_cm-1": 251, "symmetry": "B2", "kinetic_energy_and_motion": "V 35%, O 33%, Co 32%"}, {"frequency_cm-1": 253, "symmetry": "A2", "kinetic_energy_and_motion": "O 94%; turns VO₄ groups"}, {"frequency_cm-1": 256, "symmetry": "B1", "kinetic_energy_and_motion": "O 90%; turns VO₄ groups"}, {"frequency_cm-1": 263, "symmetry": "A1", "kinetic_energy_and_motion": "O 60%, V 29%"}, {"frequency_cm-1": 265, "symmetry": "B2", "kinetic_energy_and_motion": "Co 56%, O 37%"}, {"frequency_cm-1": 270, "symmetry": "B1", "kinetic_energy_and_motion": "O 88%; turns VO₄ groups"}, {"frequency_cm-1": 289, "symmetry": "A1", "kinetic_energy_and_motion": "Co 52%, O 44%"}, {"frequency_cm-1": 292, "symmetry": "B1", "kinetic_energy_and_motion": "O 85%; turns VO₄ groups"}, {"frequency_cm-1": 296, "symmetry": "A2", "kinetic_energy_and_motion": "O 79%; turns VO₄ groups"}, {"frequency_cm-1": 300, "symmetry": "A1", "kinetic_energy_and_motion": "O 55%, Co 29%, V 16%; stretches Co–O"}, {"frequency_cm-1": 305, "symmetry": "B2", "kinetic_energy_and_motion": "O 71%, Co 15%; turns VO₄ groups"}, {"frequency_cm-1": 308, "symmetry": "A2", "kinetic_energy_and_motion": "O 85%; stretches Co–O"}, {"frequency_cm-1": 311, "symmetry": "A1", "kinetic_energy_and_motion": "O 46%, Co 32%, V 22%; stretches Co–O"}, {"frequency_cm-1": 315, "symmetry": "B2", "kinetic_energy_and_motion": "Co 41%, O 41%, V 18%; stretches Co–O"}, {"frequency_cm-1": 322, "symmetry": "A1", "kinetic_energy_and_motion": "O 76%; bends VO₄ groups"}, {"frequency_cm-1": 324, "symmetry": "B2", "kinetic_energy_and_motion": "O 73%, V 19%; bends VO₄ groups"}, {"frequency_cm-1": 329, "symmetry": "B1", "kinetic_energy_and_motion": "O 86%; turns VO₄ groups"}, {"frequency_cm-1": 335, "symmetry": "A1", "kinetic_energy_and_motion": "O 98%; bends VO₄ groups"}, {"frequency_cm-1": 342, "symmetry": "A2", "kinetic_energy_and_motion": "O 91%; turns VO₄ groups"}, {"frequency_cm-1": 353, "symmetry": "A2", "kinetic_energy_and_motion": "O 85%; stretches Co–O"}, {"frequency_cm-1": 357, "symmetry": "A1", "kinetic_energy_and_motion": "O 77%, Co 20%; stretches Co–O"}, {"frequency_cm-1": 360, "symmetry": "B2", "kinetic_energy_and_motion": "O 97%; bends VO₄ groups"}, {"frequency_cm-1": 374, "symmetry": "B1", "kinetic_energy_and_motion": "O 92%; bends VO₄ groups"}, {"frequency_cm-1": 393, "symmetry": "B2", "kinetic_energy_and_motion": "O 90%; bends VO₄ groups"}, {"frequency_cm-1": 400, "symmetry": "A1", "kinetic_energy_and_motion": "O 97%; bends VO₄ groups"}, {"frequency_cm-1": 407, "symmetry": "A2", "kinetic_energy_and_motion": "O 100%; bends VO₄ groups"}, {"frequency_cm-1": 407, "symmetry": "B2", "kinetic_energy_and_motion": "O 90%; bends VO₄ groups"}, {"frequency_cm-1": 408, "symmetry": "A2", "kinetic_energy_and_motion": "O 87%; bends VO₄ groups"}, {"frequency_cm-1": 417, "symmetry": "B1", "kinetic_energy_and_motion": "O 87%; bends VO₄ groups"}, {"frequency_cm-1": 438, "symmetry": "B2", "kinetic_energy_and_motion": "O 85%; bends VO₄ groups"}, {"frequency_cm-1": 439, "symmetry": "B1", "kinetic_energy_and_motion": "O 93%; bends VO₄ groups"}, {"frequency_cm-1": 449, "symmetry": "B2", "kinetic_energy_and_motion": "O 91%; bends VO₄ groups"}, {"frequency_cm-1": 449, "symmetry": "B1", "kinetic_energy_and_motion": "O 96%; bends VO₄ groups"}, {"frequency_cm-1": 449, "symmetry": "A1", "kinetic_energy_and_motion": "O 95%; bends VO₄ groups"}, {"frequency_cm-1": 459, "symmetry": "A1", "kinetic_energy_and_motion": "O 93%; bends VO₄ groups"}, {"frequency_cm-1": 474, "symmetry": "A2", "kinetic_energy_and_motion": "O 94%; bends VO₄ groups"}, {"frequency_cm-1": 654, "symmetry": "A1", "kinetic_energy_and_motion": "O 64%, V 36%; stretches V–O antisymmetrically"}, {"frequency_cm-1": 661, "symmetry": "A1", "kinetic_energy_and_motion": "O 66%, V 34%; stretches V–O antisymmetrically"}, {"frequency_cm-1": 672, "symmetry": "B2", "kinetic_energy_and_motion": "O 69%, V 31%; stretches V–O antisymmetrically"}, {"frequency_cm-1": 702, "symmetry": "B2", "kinetic_energy_and_motion": "O 77%, V 22%; stretches V–O antisymmetrically"}, {"frequency_cm-1": 762, "symmetry": "A2", "kinetic_energy_and_motion": "O 64%, V 36%; stretches V–O antisymmetrically"}, {"frequency_cm-1": 774, "symmetry": "B1", "kinetic_energy_and_motion": "O 63%, V 37%; stretches V–O antisymmetrically"}, {"frequency_cm-1": 781, "symmetry": "A1", "kinetic_energy_and_motion": "O 67%, V 32%; stretches V–O antisymmetrically"}, {"frequency_cm-1": 783, "symmetry": "B1", "kinetic_energy_and_motion": "O 65%, V 35%; stretches V–O antisymmetrically"}, {"frequency_cm-1": 792, "symmetry": "A1", "kinetic_energy_and_motion": "O 67%, V 33%; stretches V–O antisymmetrically"}, {"frequency_cm-1": 797, "symmetry": "A2", "kinetic_energy_and_motion": "O 64%, V 36%; stretches V–O antisymmetrically"}, {"frequency_cm-1": 813, "symmetry": "B2", "kinetic_energy_and_motion": "O 72%, V 27%; stretches V–O antisymmetrically"}, {"frequency_cm-1": 825, "symmetry": "B2", "kinetic_energy_and_motion": "O 92%; stretches V–O"}, {"frequency_cm-1": 827, "symmetry": "A1", "kinetic_energy_and_motion": "O 95%; stretches V–O"}, {"frequency_cm-1": 838, "symmetry": "A1", "kinetic_energy_and_motion": "O 96%; stretches V–O symmetrically"}, {"frequency_cm-1": 839, "symmetry": "B2", "kinetic_energy_and_motion": "O 89%; stretches V–O"}, {"frequency_cm-1": 879, "symmetry": "B2", "kinetic_energy_and_motion": "O 73%, V 27%; stretches V–O antisymmetrically"}], "optical_modes_by_where_symmetry_allows_them": {"Raman": "16A2", "Raman and infrared": "22A1 + 15B1 + 22B2"}}, "ground_state": {"method": "r²SCAN+U", "program": "dft", "energy_above_hull_meV_per_atom": 0, "magnetic_order": "ferromagnetic"}, "notes_on_the_results": {"notes": ["The lines' areas aren't calculated. The DFT code gives a magnet's only in a GGA, and in PBEsol without a U this one has no gap, or almost none.", "A separate calculation of its harmonic spectrum, by frozen waves, found no imaginary mode at its own wavevectors.", "The remaining notes are on the crystal's structure and ground state.", "The crystal's relaxation began in space group Cmce with 26 atoms in the primitive cell, and didn't keep that symmetry."]}, "run_times": {"this_property": ["r²SCAN+U finite-difference Γ-point phonons with their ground state (26 atoms, 72 k-points, spin-polarised): 81 min on 16 vCPUs (AMD EPYC).", "PBEsol single point (26 atoms, 45 k-points, spin-polarised): 28 s on 4 vCPUs (AMD EPYC).", "Together these used 22 vCPU-hours."]}}